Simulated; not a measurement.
{"formula": "Hf2AuZn16", "space_group": "R3m", "property": "orbital make-up of the electronic states", "method": {"name": "r²SCAN, with Löwdin's projections of the states", "program": "our DFT code", "known_error": "In our tests on 61 crystals, our DFT code and VASP agreed within 0.05 eV on a centre and 1 point on a share nine times in ten, but another choice of orbitals often changes a share by 10 to 60% of itself, and typically moves a centre by 0.1 eV, or by 0.3 for an early metal's d and 0.7 for a metal's p."}, "notes": ["Our DFT code projects the states on free atoms' orbitals, made orthogonal by Löwdin's method, and our own script averages over energy, so counts and shares are approximate.", "A shell's centre is the mean energy of the middle 80% of its filled states, over all its element's atoms, and its marks are the means around their 10% and 90% points. Its count includes its share of the bonds, so a formally empty shell has one too.", "In our tests against measurement (in arXiv:1505.05245 and arXiv:2007.11150), r²SCAN put the d states of Zn and Cd 1.6 to 3.2 eV too high.", "Energies are from the Fermi level, and states are counted down to −12 eV, or −17 for Hf 5d and Zn 3d. A shell may have gaps between its marks, so its centre is a mean and needn't be a level. Weight in a distant band can pull a mark far out, and the centre too.", "Densities of states are of both spins, and are converged to about 5%, except beside narrow peaks and in dips. Those at the Fermi level are averaged over about 0.1 eV, so beside a steep edge they take in its tail.", "These states are calculated without spin–orbit coupling, which would split Au 5d and Hf 5d."], "caution": "Some of these results are doubtful; see the notes after them.", "structure": {"cell": {"a": 8.711, "c": 12.778}, "sites": [["Hf", "3a", 0, 0, 0], ["Hf", "3a", 0, 0, 0.3266], ["Au", "3a", 0, 0, 0.5616], ["Zn", "3a", 0, 0, 0.7697], ["Zn", "9b", 0.1598, 0.8402, 0.1499], ["Zn", "9b", 0.1691, 0.8309, 0.499], ["Zn", "9b", 0.1731, 0.8269, 0.8476], ["Zn", "18c", 0.03, 0.3627, 0.3318]], "relaxed_in": "r²SCAN", "starting_structure": "a calculated one from the Alexandria database"}, "values": {"filled_shells": {"Hf 5d": {"electrons_per_atom": 3.9, "centre_eV": -2.17, "lower_mark_eV": -6.6, "upper_mark_eV": -0.4}, "Au 5d": {"electrons_per_atom": 9.7, "centre_eV": -5.33, "lower_mark_eV": -7.3, "upper_mark_eV": -3.9}, "Zn 3d": {"electrons_per_atom": 10.0, "centre_eV": -8.0, "lower_mark_eV": -8.8, "upper_mark_eV": -7.3}}, "states_at_the_fermi_level_per_eV_per_atom": 0.21, "mean_states_per_eV_per_atom_in_ranges_from_the_fermi_level": {"−1.5 to 0 eV": 0.3, "−0.3 to 0 eV": 0.23, "0 to 0.3 eV": 0.24, "0 to 1.5 eV": 0.26}, "shares_at_the_fermi_level_percent": {"Hf 5d": 42, "Zn 3d": 2, "Au 5d": 1, "the rest": 54}, "states_at_the_fermi_level_per_eV_per_atom_of_its_element": {"Hf 5d": 0.83, "Au 5d": 0.039, "Zn 3d": 0.006}}, "ground_state": {"method": "r²SCAN", "program": "our DFT code", "energy_above_hull_meV_per_atom": 16, "magnetic_order": "none"}, "notes_on_the_results": {"notes": ["Within 1.5 eV of the Fermi level the density of states, per eV and atom and averaged over about 0.1 eV, is highest (0.42) at the upper end of that range. Within 1.5 eV of the Fermi level it is lowest (0.19) at +0.45 eV.", "The rest of the states lies in shells that aren't named, such as most elements' outer s, or in no orbital, as between the atoms. At the Fermi level it is so large that the named shells are a poor description. Most metals' empty p shells aren't projected on, so their neighbours' counts and shares take in part of that weight."]}, "run_times": {"this_property": ["Our DFT code, r²SCAN single point with density of states (19 atoms, 6×6×6 k-mesh, 10×10×10 k-mesh for the density of states): 49 s on 16 vCPUs (AMD EPYC)."]}}